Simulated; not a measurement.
{"formula": "RhIr2Zn5", "space_group": "I4/mmm", "property": "Mössbauer parameters", "of": {"nucleus": "193Ir"}, "method": {"name": "r²SCAN", "program": "dft", "known_error": "These runs use's own PAW data, which differ from the ground state's."}, "notes": ["Spin–orbit coupling is left out, which can move the gradients at and beside Ir. In our tests it moved some heavy elements' by next to nothing, and Bi's in Bi₂Se₃ by over half."], "values": {"sites": {"Ir": {"isomer_shift_mm_per_s": -0.99, "quadrupole_splitting_mm_per_s": 2.71, "Vzz_1e21_V_per_m2": 17.5, "asymmetry": 0.18, "Vzz_axis": "at right angles to c"}}}, "structure": {"cell": {"a": 5.99, "c": 6.006}, "sites": [["Rh", "2a", 0, 0, 0], ["Ir", "4c", 0, 0.5, 0], ["Zn", "2b", 0, 0, 0.5], ["Zn", "8f", 0.25, 0.25, 0.25]], "relaxed_in": "r²SCAN", "starting_structure": "a calculated one from the Alexandria database"}, "ground_state": {"method": "r²SCAN", "program": "dft", "energy_above_hull_meV_per_atom": 23, "magnetic_order": "none"}, "notes_on_the_results": {"notes": ["The parameters are for atoms at rest. Velocities are for the γ ray of 73 keV. The splitting has the sign of eQVzz, for the ground level's tabulated quadrupole moment Q of +751 mb (Stone, IAEA, INDC(NDS)-0833, 2021).", "By Löwdin's projections in the DFT code, Ir's d orbitals hold 8.54 electrons, and dxy + dx²−y² − (dxz + dyz)/2 − dz² is −0.06, with z along the axis of Vzz. These counts move charge from anions to cations, so they compare only between sites with like neighbours, and to about 0.03 electron. A positive imbalance makes Vzz more positive, but uneven p orbitals, which aren't counted, often outweigh it.", "The isomer shift is against Ir metal, from the density at the nucleus by a straight line that is fitted to the measured shifts of 7 sites. So few sites make the known error itself unsure, and five of them are complex ions, which we calculated in salts of our own choice."]}, "run_times": {"this_property": ["r²SCAN single point with electric field gradients (8 atoms, 16×16×16 k-mesh): 84 s on 4 vCPUs (Intel Xeon).", "r²SCAN single point with electric field gradients on a coarser k-mesh as a check (8 atoms, 12×12×12 k-mesh): 28 s on 4 vCPUs (Intel Xeon).", "r²SCAN single point (8 atoms, 864 k-points): 21 s on 4 vCPUs (AMD EPYC).", "Together these used 8.9 vCPU-minutes."]}}